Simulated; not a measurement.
{"formula": "Na2TlInI6", "space_group": "R3", "property": "orbital make-up of the electronic states", "method": {"name": "r²SCAN+rVV10, with Löwdin's projections of the states", "program": "our DFT code", "known_error": "In our tests on 61 crystals, our DFT code and VASP agreed within 0.05 eV on a centre and 1 point on a share nine times in ten, but another choice of orbitals often changes a share by 10 to 60% of itself, and typically moves a centre by 0.1 eV, or by 0.3 for an early metal's d and 0.7 for a metal's p."}, "notes": ["Our DFT code projects the states on free atoms' orbitals, made orthogonal by Löwdin's method, and our own script averages over energy, so counts and shares are approximate.", "A shell's centre is the mean energy of the middle 80% of its filled states, over all its element's atoms, and its marks are the means around their 10% and 90% points. Its count includes its share of the bonds, so a formally empty shell has one too.", "Energies are from the valence-band top, and states are counted down to −17 eV. A shell may have gaps between its marks, so its centre is a mean and needn't be a level. Weight in a distant band can pull a mark far out, and the centre too.", "The shares of the highest filled and the lowest empty state are means over any states that are degenerate with them. Those within 0.3 eV can differ, since a flatter band nearby can outweigh that state.", "The rest of the states lies in shells that aren't named, such as most elements' outer s, or in no orbital, as between the atoms. Most metals' empty p shells aren't projected on, so their neighbours' counts and shares take in part of that weight.", "These states are calculated without spin–orbit coupling, which would split I 5p, In 5p and Tl 6p.", "The remaining notes are on the crystal's structure and ground state.", "Without spin–orbit coupling, the gap in r²SCAN+rVV10 of a halide of Tl or Pb is typically about 10% too narrow.", "With spin–orbit coupling a gap in r²SCAN+rVV10 is usually too narrow, so it needn't be nearer the real one than the gap without."], "values": {"filled_shells": {"Tl 6s": {"electrons_per_atom": 2.0, "centre_eV": -3.81, "lower_mark_eV": -5.1, "upper_mark_eV": -0.1}, "Tl 6p": {"electrons_per_atom": 1.0, "centre_eV": null, "lower_mark_eV": null, "upper_mark_eV": -1.0}, "In 5s": {"electrons_per_atom": 1.0, "centre_eV": -5.59, "lower_mark_eV": -11.2, "upper_mark_eV": -4.4}, "In 5p": {"electrons_per_atom": 1.7, "centre_eV": null, "lower_mark_eV": null, "upper_mark_eV": -2.1}, "I 5p": {"electrons_per_atom": 5.4, "centre_eV": -1.4, "lower_mark_eV": -3.1, "upper_mark_eV": -0.5}}, "shares_within_0.3_eV_of_the_valence_band_top_percent": {"I 5p": 80, "Tl 6s": 17, "In 5p": 1, "the rest": 1}, "shares_within_0.3_eV_of_the_conduction_band_bottom_percent": {"I 5p": 45, "In 5s": 41, "Tl 6p": 6, "the rest": 8}, "shares_of_the_highest_filled_state_percent": {"I 5p": 80, "Tl 6s": 19, "the rest": 1}, "shares_of_the_lowest_empty_state_percent": {"I 5p": 42, "In 5s": 39, "Tl 6p": 11, "the rest": 7}}, "structure": {"cell": {"a": 7.869, "c": 21.815}, "sites": [["Na", "3a", 0, 0, 0], ["Na", "3a", 0, 0, 0.4849], ["Tl", "3a", 0, 0, 0.1817], ["In", "3a", 0, 0, 0.6702], ["I", "9b", 0.0028, 0.3106, 0.7451], ["I", "9b", 0.0282, 0.7173, 0.5882]], "relaxed_in": "r²SCAN+rVV10", "starting_structure": "a calculated one from the Alexandria database"}, "ground_state": {"method": "r²SCAN+rVV10", "program": "our DFT code", "energy_above_hull_meV_per_atom": 53, "magnetic_order": "none"}, "notes_on_the_results": {"notes": ["Part of Tl 6p lies far down, among the s bands, which pull its lower mark down to −11.7 eV, and can pull its centre too, which comes out at −3.30 eV, so neither is given as a value.", "Part of In 5p lies far down, among the s bands, which pull its lower mark down to −11.8 eV, and can pull its centre too, which comes out at −5.17 eV, so neither is given as a value."]}, "run_times": {"this_property": ["Our DFT code, r²SCAN+rVV10 single point with density of states (10 atoms, 4×4×4 k-mesh, 9×9×9 k-mesh for the density of states): 91 s on 16 vCPUs (Intel Xeon)."]}}